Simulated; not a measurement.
{"formula": "C10H8N2O4", "space_group": "C2/c", "property": "refractive index and optical absorption", "method": {"name": "r²SCAN+rVV10 by independent particles, moved to HSE06's gap, without excitons, local fields, phonons or spin–orbit coupling", "program": "dft", "known_error": "In our tests on three crystals of molecules or rare-gas atoms the refractive index was 6 to 9% too high, partly because their relaxed cells are denser than the measured ones."}, "notes": ["Local fields, which are strong in a molecule or a molecular ion, would lower the index most along its bonds, and can halve the birefringence, though they hardly changed a carbonate's.", "The onsets rest on HSE06's gap, which is too narrow in such crystals, and leave out excitons, which lower a real edge and so take back much of that error, or reverse it. In our two tests, that gap lay 0.3 and 0.4 eV above the measured edge of absorption.", "Coordinates of k are in the reciprocal axes of the conventional cell.", "The remaining notes are on the crystal's structure and ground state.", "In a crystal of molecules, the gap in r²SCAN+rVV10 was typically 35 to 45% narrower than by G₀W₀ in our tests."], "values": {"refractive_index_at_long_wavelengths": 1.82, "electronic_permittivity": 3.3, "refractive_index_at_589_nm": 1.88, "refractive_index_at_589_nm_by_polarisation": {"at 29° from c": 1.62, "at 47° from a": 1.93, "along b": 2.07}, "birefringence_at_long_wavelengths": 0.367, "birefringence_at_589_nm": 0.453, "abbe_number": 16, "onset_of_direct_absorption_at_1_per_μm_eV": 3.7, "onset_above_band_gap_eV": 0.03, "onset_of_direct_absorption_at_10_per_μm_eV": 3.7, "direct_absorption_at_589_nm_per_μm": 0, "efficiency_of_an_ideal_solar_cell_0.5_μm_thick_by_direct_absorption_percent": 0.6}, "structure": {"cell": {"a": 10.263, "b": 11.483, "c": 7.738, "beta": 107.88}, "sites": [["C", "4e", 0, 0.0754, 0.25], ["C", "4e", 0, 0.837, 0.25], ["C", "8f", 0.0775, 0.3917, 0.2904], ["C", "8f", 0.1018, 0.0155, 0.381], ["C", "8f", 0.1022, 0.1049, 0.8817], ["C", "8f", 0.1189, 0.2667, 0.2832], ["H", "8f", 0.1075, 0.4163, 0.4338], ["H", "8f", 0.1314, 0.4478, 0.2216], ["H", "8f", 0.1773, 0.0636, 0.4844], ["H", "8f", 0.1802, 0.153, 0.9827], ["O", "8f", 0.0576, 0.3398, 0.893], ["O", "8f", 0.2321, 0.2277, 0.3036], ["N", "4e", 0, 0.1982, 0.25], ["N", "4e", 0, 0.7106, 0.25]], "relaxed_in": "r²SCAN+rVV10", "starting_structure": "a measured one from the Crystallography Open Database"}, "ground_state": {"method": "r²SCAN+rVV10", "program": "dft", "energy_above_hull_meV_per_atom": 334, "magnetic_order": "none"}, "notes_on_the_results": {"notes": ["Every transition is moved up by 0.91 eV, which makes the least direct gap 3.70 eV, as in HSE06. The band gap in HSE06 is 3.66 eV, and without phonons nothing is absorbed between the two.", "The transition across r²SCAN+rVV10's least direct gap, at a point near k = (0.32, 0.05, 0.39), is weak: its Kane energy 2|p|²/m is 0.45 eV, as a mean over polarisations. The first transition at that point whose mean Kane energy is 1 eV or more lies 1.82 eV higher. But absorption is strong just above that gap, so the transition across the least direct gap doesn't describe the edge.", "Some polarisation reaches 1 per μm at 3.70 eV, and at 3.90 eV all of them do, a spread of 0.21 eV. The first polarisation lies along b and the last at 32° from a, 90° apart.", "Up to 11 eV, the mean ε₂, smoothed by 0.1 eV, has peaks of 3.3 at 4.0 eV, 0.59 at 4.9 eV, 4.1 at 5.8 eV and 2.6 at 7.5 eV."]}, "run_times": {"this_property": ["HSE06 single point with band energies (48 atoms, 3×3×3 k-mesh, bands at 10 k-points): 19 s on 16 vCPUs (AMD EPYC).", "r²SCAN+rVV10 single point with independent-particle optics (48 atoms, 45 k-points, 192 bands, k·p interpolation between the k-points): 37 s on 16 vCPUs (Intel Xeon).", "r²SCAN+rVV10 single point with independent-particle optics (48 atoms, 45 k-points, 1 k-point for the optics, 66 empty bands): 22 s on 16 vCPUs (Intel Xeon).", "Together these used 21 vCPU-minutes."]}}